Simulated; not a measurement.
{"formula": "Ge4Se3S", "space_group": "P-1", "property": "a dopant's or impurity's charge states, levels and formation energy", "of": {"defect": "interstitial Cu"}, "series": ["Guests between the atoms in Ge4Se3S (P-1)", "Cu between the atoms in different crystals"], "results": {"r²SCAN+rVV10": {"method": {"name": "r²SCAN+rVV10 supercell at one k-point, searched from several starting structures in PBEsol, with more supplied afterwards, corrected for its size, and set against HSE06's band edges, with the energies of the states that are stable or nearly so from a larger supercell of 144 atoms at four k-points", "program": "VASP 6.6.1 for the supercells and the alignment of the band edges, and our DFT code for the host's permittivities, gap in HSE06 and competing phases, with our own scripts for the search, the relaxations and the size correction", "known_error": "As it's run here, against 10 measured levels of interstitials (all in Si or Ge), this method was 0.08 eV off on average, or 7% of the gap (18% at worst), where guessing mid-gap is 27% off. Any that it didn't find in the gap (2) count as at its edge. That passed our mark. The tests of the method as it's run here weren't blind: the calculation, and our rules for which values count, were refined after results on those cases had been seen, though nothing was fitted to them. Formation energies were checked only for 8 interstitial 3d metals in Si, and were 0.43 eV (16%) from measured ones on average, and mostly too low.", "formation_energies": "They are VASP's, all shifted by under 0.01 eV, which is our DFT code's difference from it on single points at a charge of +1, each with its own elements. That is because VASP's PAW files here are lighter."}, "values": {"host_band_gap_in_HSE06_eV": 1.46, "stable_charges": [1, -1], "transition_levels": [{"charges": "+1/-1", "above_valence_band_eV": 0.98, "below_conduction_band_eV": 0.48}], "formation_energy_with_fermi_level_at_valence_band_top_eV": {"+2": 1.14, "+1": 0.45, "0": 1.81, "-1": 2.4}, "formation_energy_with_fermi_level_in_mid_gap_eV": 1.18, "growth_for_these_energies": {"favours_the_defect": "most", "chemical_potentials_from_elements_at_0_K_eV": {"Cu": -0.37}, "in_equilibrium_with": ["the phases into which the crystal would decompose, in its place", "elemental Ge", "solid GeS₂ from the Materials Project", "solid Cu₅Ge₂S₇ (structure by analogy)"]}, "capture_of_a_carrier": {"check_of_the_relaxation_energy": {"method": "r²SCAN+rVV10 in VASP, on its own structures, corrected for each cell's size", "in_the_first_supercell_at_one_k_point_eV": 0.4, "in_144_atoms_with_four_k_points_eV": 0.38}, "charge_before": 0, "captures": "electron", "zero_phonon_line_eV": 0.87, "relaxation_energy_eV": 0.4, "mean_phonon_energy_meV": 15, "huang_rhys_factor": 26.9, "classical_barrier_to_nonradiative_capture_eV": 0.14, "emission_peak_if_radiative_eV": 0.47, "emission_width_at_300_K_eV": 0.34}}, "bader_charges": {"method": "Bader's partition of r²SCAN+rVV10's density in our DFT code, on VASP's structures and spins, in units of e. They are usually much smaller than formal charges.", "by_the_cell's_charge": {"+1": {"guest": 0.31, "nearest_neighbours": [{"element": "Ge", "count": 2, "mean_charge": 0.68, "in_the_perfect_crystal": 0.69}, {"element": "Se", "count": 3, "mean_charge": -0.69, "in_the_perfect_crystal": -0.68}]}, "−1": {"guest": 0.36, "nearest_neighbours": [{"element": "Ge", "count": 1, "mean_charge": 0.4, "in_the_perfect_crystal": 0.74}, {"element": "Se", "count": 2, "mean_charge": -0.71, "in_the_perfect_crystal": -0.68}, {"element": "S", "count": 1, "mean_charge": -0.87, "in_the_perfect_crystal": -0.86}]}}}, "second_code": {"method": "Our DFT code repeated the stable states in r²SCAN+rVV10 as single points on VASP's structures and spins, with its own PAW files and its own energies of the elements. It then searched each for a lower electronic state, with the spin free and the atoms held. The structures, the band edges, any change in a larger supercell and any hydrogen-like estimate are taken from the first calculation, so those aren't checked.", "levels_above_valence_band": {"(+1/−1)": {"VASP_eV": 0.98, "dft_eV": 0.98, "difference_as_percent_of_the_gap": 0.5}}, "formation_energy_from_the_elements_in_mid_gap": {"VASP_eV": 0.8, "dft_eV": 0.81, "difference_as_percent": 0.4}, "search_by_charge": {"+1": "It found no state more than 0.05 eV lower.", "−1": "It found no state more than 0.05 eV lower."}}}, "HSE06": {"method": {"name": "HSE06 supercell at one k-point, with the atoms relaxed from where r²SCAN+rVV10 left them after a search in PBEsol, and from the structures that were supplied afterwards, and corrected for its size, with r²SCAN+rVV10's changes of energy in a larger supercell of 144 atoms at four k-points", "program": "Our DFT code, after the semilocal runs in VASP 6.6.1, with our own scripts for the search, the relaxations and the size correction", "known_error": "As it's run here, against 9 measured levels of interstitials (all in Si or Ge), this method was 0.13 eV off on average, or 12% of the gap (28% at worst), where guessing mid-gap is 26% off. Any that it didn't find in the gap (2) count as at its edge. That missed our pass mark, since it lacked over a fifth of the levels. It gave no value for 1 more. The tests of the method as it's run here weren't blind: the calculation, and our rules for which values count, were refined after results on those cases had been seen, though nothing was fitted to them."}, "values": {"host_band_gap_eV": 1.46, "stable_charges": [1, -1], "transition_levels": [{"charges": "+1/-1", "above_valence_band_eV": 1.05, "below_conduction_band_eV": 0.41}]}}, "DD-RSH-CAM": {"method": {"name": "DD-RSH-CAM supercell at one k-point, with the atoms relaxed from where r²SCAN+rVV10 left them after a search in PBEsol, and from the structures that were supplied afterwards, and corrected for its size, with r²SCAN+rVV10's changes of energy in a larger supercell of 144 atoms at four k-points", "program": "Our DFT code, after the semilocal runs in VASP 6.6.1, with our own scripts for the search, the relaxations and the size correction", "known_error": "As it's run here, against 9 measured levels of interstitials (all in Si or Ge), this method was 0.23 eV off on average, or 20% of the gap (54% at worst), and mostly too high, where guessing mid-gap is 26% off. Any that it didn't find in the gap (2) count as at its edge. That missed our pass mark, since it lacked over a fifth of the levels. It gave no value for 1 more. The tests of the method as it's run here weren't blind: the calculation, and our rules for which values count, were refined after results on those cases had been seen, though nothing was fitted to them."}, "values": {"host_band_gap_eV": 1.41, "stable_charges": [1, -1], "transition_levels": [{"charges": "+1/-1", "above_valence_band_eV": 1.05, "below_conduction_band_eV": 0.37}]}}}, "formation_energy_from_the_elements_in_mid_gap": {"about": "The guest comes from its element at 0 K, and any atom that it replaces returns to its own, so no compound limits their chemical potentials. The Fermi level is in the middle of HSE06's gap, and each method has its own lowest charge there. The elements have r²SCAN's structures and magnetic orders in each method, but for weak moments and moves worth under 0.05 eV, and any change that r²SCAN found in a larger supercell is added in each. Unless it's noted otherwise, the r²SCAN and rev-vdW-DF2 values are VASP's, shifted by our DFT code's difference from it on single points in r²SCAN. The HSE06 value comes from the same code and supercells as its levels, with no dispersion forces. The rev-vdW-DF2 value comes from single points in VASP on r²SCAN's structures and spins, at each charge within 0.5 eV of the lowest in r²SCAN. HSE06's and rev-vdW-DF2's formation energies haven't been checked against measurements.", "r²SCAN+rVV10": {"program": "VASP, shifted towards our DFT code", "charge": 1, "energy_eV": 0.81}, "HSE06": {"program": "our DFT code", "charge": 1, "energy_eV": 0.59, "by_charge_with_fermi_level_at_valence_band_top_eV": {"+1": -0.14, "−1": 1.96}}, "rev-vdW-DF2": {"program": "VASP, shifted towards our DFT code", "charge": 1, "energy_eV": 0.78}, "agreement": {"on_the_sign": "they agree", "spread_eV": 0.22, "spread_as_percent_of_the_mean_size": 30}}, "explaining_quantities": {"about": "These are for the first supercell, and the charges that came out stable, except those whose energy is only an estimate. Each functional relaxes from the last one's structure, and stops once it's predicted to gain under 8 meV more (16 in r²SCAN, after its first step), so distances may be a few hundredths of an Å off its own minimum, or still the last one's. One k-point can split bonds that should be equal, by as much as 6% for a soft centre in a narrow gap, and so a splitting of that size doesn't show a real distortion. A guest's move off its site may be false too. Orbitals are Kohn–Sham ones at the supercell's one k-point, which misses the band edges, and count from that functional's own valence-band top with no correction for the cell's charge, so they aren't transition levels. The nearest atoms needn't all be bonded.", "host_band_edges_on_r²SCAN+rVV10's_structure_with_the_mean_potentials_aligned": {"r²SCAN+rVV10": {"valence_band_top_eV": 0.0, "conduction_band_bottom_eV": 1.1}, "HSE06": {"valence_band_top_eV": -0.16, "conduction_band_bottom_eV": 1.3}}, "host_static_permittivity_in_r²SCAN_principal_values": [17.0, 17.6, 21.9], "r²SCAN+rVV10": {"moments_and_shares": "within VASP's atomic spheres", "by_charge": {"+1": {"nearest_atoms_Å": {"Ge": [2.33, 2.84], "Se": [2.4, 2.45, 2.46]}, "largest_move_of_a_host_atom_Å": 0.39, "the_cell's_moment_μB": 0, "highest_filled_orbital": {"eV": -0.12, "percent_on_the_guest": 8}, "lowest_empty_orbital": {"eV": 1.15, "percent_on_the_guest": 3}}, "-1": {"nearest_atoms_Å": {"S": [2.29], "Ge": [2.35], "Se": [2.39, 2.41]}, "largest_move_of_a_host_atom_Å": 1.89, "the_cell's_moment_μB": 0, "highest_filled_orbital": {"eV": 0.13, "percent_on_the_guest": 8}, "lowest_empty_orbital": {"eV": 1.22, "percent_on_the_guest": 1}}}}, "HSE06": {"moments_and_shares": "Hirshfeld's and Voronoi's, in our DFT code", "by_charge": {"+1": {"nearest_atoms_Å": {"Ge": [2.36, 2.85, 2.94], "Se": [2.42, 2.48, 2.48]}, "largest_move_of_a_host_atom_Å": 0.36, "the_cell's_moment_μB": 0, "highest_filled_orbital": {"eV": -0.13, "percent_on_the_guest": 3}, "lowest_empty_orbital": {"eV": 1.53, "percent_on_the_guest": 2}}, "-1": {"nearest_atoms_Å": {"S": [2.33], "Ge": [2.4], "Se": [2.42, 2.44]}, "largest_move_of_a_host_atom_Å": 1.95, "the_cell's_moment_μB": 0, "highest_filled_orbital": {"eV": 0.13, "percent_on_the_guest": 4}, "lowest_empty_orbital": {"eV": 1.59, "percent_on_the_guest": 1}}}}, "DD-RSH-CAM": {"moments_and_shares": "Hirshfeld's and Voronoi's, in our DFT code", "by_charge": {"+1": {"nearest_atoms_Å": {"Ge": [2.39, 2.86, 2.95], "Se": [2.45, 2.5, 2.5]}, "largest_move_of_a_host_atom_Å": 0.37, "the_cell's_moment_μB": 0, "highest_filled_orbital": {"eV": -0.13, "percent_on_the_guest": 2}, "lowest_empty_orbital": {"eV": 1.5, "percent_on_the_guest": 2}}, "-1": {"nearest_atoms_Å": {"S": [2.36], "Ge": [2.43], "Se": [2.44, 2.48]}, "largest_move_of_a_host_atom_Å": 1.96, "the_cell's_moment_μB": 0, "highest_filled_orbital": {"eV": 0.12, "percent_on_the_guest": 3}, "lowest_empty_orbital": {"eV": 1.55, "percent_on_the_guest": 1}}}}}, "structure": {"host": {"relaxed_in": "r²SCAN+rVV10", "relaxed_by": "our DFT code", "cell": {"a": 5.879, "b": 5.879, "c": 11.485, "alpha": 101.76, "beta": 102.22, "gamma": 100.71}, "sites": [["Ge", "2i", 0.1277, 0.246, 0.1248], ["Ge", "2i", 0.2418, 0.616, 0.6208], ["Ge", "2i", 0.2437, 0.8702, 0.3798], ["Ge", "2i", 0.3627, 0.2547, 0.8678], ["Se", "2i", 0.2075, 0.697, 0.1512], ["Se", "2i", 0.2975, 0.8064, 0.8498], ["Se", "2i", 0.3033, 0.2989, 0.3545], ["S", "2i", 0.1889, 0.2112, 0.6502]], "starting_structure": "an ordered model of a disordered alloy, made by putting other elements into a structure from the Materials Project or the Crystallography Open Database and relaxing it with the learned potential PET-OMat"}, "defect_in_r²SCAN+rVV10": {"supercell_vectors_Å": [[-11.759, 0.017, -0.021], [3.539, -2.952, -10.849], [-3.71, -11.548, 0.007]], "the_16_nearest_atoms_from_the_guest_by_charge_Å": {"+1": [["Ge", -1.63, 1.34, 1.0], ["Se", 0.59, -0.44, -2.28], ["Se", -0.38, -2.06, 1.28], ["Se", 1.93, 0.79, 1.3], ["Ge", -1.89, -0.86, -1.93], ["Ge", 0.47, 2.09, -2.01], ["Ge", 2.16, -1.77, 1.06], ["Se", -1.08, 0.92, 3.47], ["Se", -2.83, 2.35, -2.11], ["Ge", -3.78, -1.69, 0.94], ["Ge", -1.03, -1.65, 3.78], ["Ge", 0.97, 4.04, 0.98], ["Se", -1.59, 3.78, 1.2], ["Se", -4.02, 0.86, 1.18], ["Ge", 1.46, 1.38, 3.84], ["Se", -1.72, -3.39, -2.14]], "-1": [["S", -2.22, -0.56, 0.02], ["Ge", 0.65, -1.54, 1.65], ["Se", 0.26, 2.37, 0.15], ["Se", 0.86, -0.57, -2.18], ["Ge", -2.55, -0.21, -2.32], ["Ge", -0.12, 2.67, -2.33], ["Ge", -2.12, -2.89, 0.25], ["S", -1.1, 0.95, 3.32], ["Se", 1.4, -3.45, 0.07], ["S", 3.83, -0.6, 0.01], ["Ge", 2.73, 2.73, 0.39], ["Ge", 2.53, 0.7, 2.97], ["Ge", 0.9, -3.03, -2.49], ["Ge", 3.35, -0.25, -2.38], ["Se", -2.64, 2.33, -2.14], ["Ge", -3.08, 2.77, 0.36]]}}}, "notes": {"on all the methods": ["Charges from +3 to −1 were calculated, in a supercell of 64 atoms whose images lie 11.8 Å apart. There, at one mean-value k-point, away from Γ, VASP relaxed 75 defect structures with PBEsol, and then, with r²SCAN+rVV10, the best at each charge that the defect held. A relaxation stops, often at its first step in the second functional, once it is predicted to gain under 4 meV more in the first or 8 meV in the second (16 after its first step), and that gain is counted. One that runs out of steps may have up to 50 meV left. The size correction (after Kumagai and Oba) uses a static permittivity of 17 to 22 by axis. Of the structures in PBEsol, 12 began from random places, at a charge of +1. Where PBEsol left other forms near the best there, the lowest few were relaxed in r²SCAN+rVV10 too. Last, four in PBEsol began from the best structure of a nearby charge. That stage found no clearly lower state that is counted. After all that, two more structures were supplied, since other runs of ours suggested a lower state or a further stable charge. At 0 and −1 there were two that we had reached by relaxations, at this charge or others, from a structure that our searches by DFT had found for another guest in this crystal. Each was relaxed in r²SCAN+rVV10 in the first supercell and, if it was sound there, in the larger one, which decides. At 0 and −1 it gave the only state that the defect holds by itself in r²SCAN+rVV10. Each form that we had reached so was also tried in PBEsol at any nearby charge where it seemed promising, and only the best were supplied.", "But for what was supplied, only its likeliest places and some random ones were calculated, so a lower one may have been missed.", "A guest that takes a host atom's site, and leaves that atom between the others, can count as this defect too, but the search often misses such forms. The values aren't compared with those of the two as separate defects, which may cost less.", "At a charge of −1 it has in effect taken one Ge's site in the first supercell, so the atom without a site is the host's.", "Only the nearest neighbours are listed, so longer bonds may be left out.", "Every value leaves out spin–orbit coupling, which in r²SCAN+rVV10 hardly changes the host's gap.", "The host was relaxed with its symmetry kept. On a coarser k-mesh that both codes took, VASP's gap with the supercell's PAW files differs from our DFT code's in HSE06 by −0.006 eV (−0.4%), and in DD-RSH-CAM by +0.026 eV (+1.8%).", "DD-RSH-CAM's share of exact exchange comes from the electronic permittivity in r²SCAN, and wasn't made self-consistent. Fitted to the screening in the random-phase approximation on r²SCAN's bands, its inverse range is 1.24 Å⁻¹.", "The search can still miss a lower structure. In 91 settled defects of a random sample, twelve further random starting structures at each charge that they held lowered the least energy at some Fermi level by over 0.1 eV in 11, in r²SCAN's first supercell. The median of those falls was 0.4 eV (17% of the gap), and the largest 1.9 eV. Counting unstable charges too, 27 of 424 states fell by over 0.1 eV. This record's values include no such further random structures.", "To scale any error here, 0.1 eV is 6.9% of this crystal's gap in HSE06. The tests and other runs of ours that the methods' notes cite mostly used earlier builds of the programs."], "on r²SCAN+rVV10": ["Aligned by the mean electrostatic potential, HSE06's valence-band top lies 0.16 eV below r²SCAN+rVV10's, and its conduction-band bottom 0.19 eV above r²SCAN+rVV10's, whose gap is 1.10 eV with the supercell's settings. Unless it is said below, a deep level stays put while those edges move, so its depth changes by that edge's shift.", "With r²SCAN+rVV10, VASP also relaxed the states that are stable or nearly so in a larger supercell, of 144 atoms whose images lie 15.6 Å apart, and corrected them likewise. That changed their energies by 0.00 eV at +1, −0.03 eV at 0 and −0.03 eV at −1. In that cell they and the perfect crystal were last relaxed with four k-points in place of one, which by itself changed their energies by up to 0.01 eV. The results include those changes, while the structures and the relaxation that follows a capture are the first cell's. Any other charge takes the change of the nearest one that was repeated. Counting from the valence-band top, the first cell alone gave (+1/−1) at 0.99 eV.", "The level (+1/−1) takes more than one electron at once (negative U), and there the charge 0 lies 0.39 eV higher.", "At a charge of +1, it has 2 Ge at 2.33 to 2.84 Å and 3 Se at 2.40 to 2.46 Å. At a charge of −1, it has 1 S at 2.29 Å, 1 Ge at 2.35 Å and 2 Se at 2.40 Å, and one Ge atom has moved 1.9 Å away from it.", "These energies put the crystal 31 meV per atom above its competing phases of other formulas, so it is taken as level with them, which narrows the chemical potentials' range or fixes them. From its element at 0 K, whatever else that would form, it costs 0.37 eV less.", "At a charge of 0 the defect can capture an electron from the conduction-band bottom, which frees 0.87 eV. The atoms then move, by 4.7 amu^½ Å in mass-weighted distance, and give 0.40 eV to phonons, so the emission peaks at 0.47 eV. Of that relaxation, 0.05 eV is the correction for the cell's size, mostly for the ions' polarisation beyond it. The motion and its forces are only those within the cell. By the forces that set off that motion, the phonons' mean energy is 15 meV, and so the Huang–Rhys factor is 27. That makes the band 0.18 eV wide at half its height in the cold, and 0.34 eV at 300 K. The two states' parabolas cross 0.14 eV up, which is the classical barrier to capture without light. Any error in HSE06's gap passes into these energies. This capture is at the level (0/−1), 0.59 eV above the valence-band top and 0.87 eV below the conduction-band bottom. That isn't among the levels above, since the state at a charge of 0 misses being stable by 0.39 eV where it comes nearest. In that state, with one unpaired electron and 44% of the atoms' spin on two Ge, it has 1 S at 2.27 Å, 1 Ge at 2.36 Å and 2 Se at 2.39 Å, and one Ge atom has moved 1.8 Å away from it. Stiff modes rule the phonons' mean energy, so the Huang–Rhys factor is a lower bound. This isn't the light of a transition within Cu's own d or f shells, which wasn't calculated. In our tests of an earlier version of this method in GaN, emission peaks were 0.15 to 0.9 eV too low, or 4 to 26% of its gap.", "Where Cu has a partly filled d or f shell, its levels are less sure, since r²SCAN misplaces such a shell.", "At a charge of +3 and +2, where it isn't stable, the last carriers may be the band's own, which only so small a cell holds near the defect.", "The chemical potentials rest on energies at 0 K in r²SCAN+rVV10, by our DFT code, of the elements, the host and any competing phases, each relaxed within its symmetry and searched for lower magnetic states in small cells. Those phases were picked from lists of known and predicted crystals by earlier calculations and learned potentials' estimates, so one may have been missed. Unmeasured cells that seem to be only the host with a little of the guest weren't counted.", "The potentials depend on a compound of which our lists have no measured structure. If it isn't really so stable, the defect would usually cost less."], "on HSE06": ["Our DFT code then relaxed the perfect cell and six of the defect's structures in HSE06, on the same lattice but without dispersion forces. The perfect cell's atoms moved by up to 0.02 Å, which gained 0.02 eV, and the defect's structures were given the same moves beforehand. The valence-band top and the gap of 1.47 eV are HSE06's by our DFT code for the crystal's own cell, whose atoms were relaxed likewise, but on a k-mesh and with its symmetry kept. That widened the gap by 0.01 eV.", "At each structure's end our DFT code searched for a lower electronic state, with the net spin free. The atoms were held in that search, so it can miss a state that is lower only once they have moved. For the states that count it found none more than 0.03 eV lower.", "Last, this hybrid relaxed the defect straight from each supplied structure. At 0 and −1 that gave the state that counts, whose gain on relaxing is from there.", "With r²SCAN+rVV10, VASP also relaxed the states that are stable or nearly so in a larger supercell, of 144 atoms whose images lie 15.6 Å apart, and corrected them likewise. That changed their energies by 0.00 eV at +1, −0.03 eV at 0 and −0.03 eV at −1. In that cell they and the perfect crystal were last relaxed with four k-points in place of one, which by itself changed their energies by up to 0.01 eV. HSE06 wasn't run in that cell, and its energies at those charges are given the same changes. Any other charge takes the change of the nearest one that was repeated.", "As the Fermi level rises through the gap, the defect's charge goes from +1 to −1. (+1/−1) lies 1.05 eV above the valence-band top and 0.41 eV below the conduction-band bottom. It takes more than one electron at once (negative U), and there the charge 0 lies 0.40 eV higher by a hydrogen-like estimate.", "Counting from the valence-band top, the study from r²SCAN+rVV10's energies, in HSE06's gap of 1.46 eV on r²SCAN's structure, has (+1/−1) at 0.98 eV.", "At a charge of +1, it has 2 Ge at 2.36 to 2.85 Å and 3 Se at 2.42 to 2.48 Å. At a charge of −1, it has 1 S at 2.33 Å, 1 Ge at 2.40 Å and 2 Se at 2.42 to 2.44 Å, and one Ge atom has moved 1.9 Å away from it.", "The defect's own relaxation in HSE06 gained 0.05 eV at +3, 0.04 eV at +2, 0.03 eV at +1, 0.03 eV at 0 and 0.04 eV at −1.", "Where Cu has a partly filled d or f shell, its levels are less sure, since its starting structures and spins come mostly from semilocal functionals, and a hybrid too can misplace such a shell."], "on DD-RSH-CAM": ["Our DFT code then relaxed the perfect cell and six of the defect's structures in DD-RSH-CAM, on the same lattice but without dispersion forces. The perfect cell's atoms moved by up to 0.02 Å, which gained 0.01 eV, and the defect's structures were given the same moves beforehand. The valence-band top and the gap of 1.41 eV are DD-RSH-CAM's by our DFT code for the crystal's own cell, whose atoms were relaxed likewise, but on a k-mesh and with its symmetry kept. That hardly changed the gap. DD-RSH-CAM's share of exact exchange falls from 100% at short range to 8% at long range, which is the inverse of the crystal's electronic permittivity, and is half way between at 0.4 Å.", "At each structure's end our DFT code searched for a lower electronic state, with the net spin free. The atoms were held in that search, so it can miss a state that is lower only once they have moved. For the states that count it found none more than 0.03 eV lower.", "Last, this hybrid relaxed the defect straight from each supplied structure. At 0 and −1 that gave the state that counts, whose gain on relaxing is from there.", "With r²SCAN+rVV10, VASP also relaxed the states that are stable or nearly so in a larger supercell, of 144 atoms whose images lie 15.6 Å apart, and corrected them likewise. That changed their energies by 0.00 eV at +1, −0.03 eV at 0 and −0.03 eV at −1. In that cell they and the perfect crystal were last relaxed with four k-points in place of one, which by itself changed their energies by up to 0.01 eV. DD-RSH-CAM wasn't run in that cell, and its energies at those charges are given the same changes. Any other charge takes the change of the nearest one that was repeated.", "As the Fermi level rises through the gap, the defect's charge goes from +1 to −1. (+1/−1) lies 1.05 eV above the valence-band top and 0.37 eV below the conduction-band bottom. It takes more than one electron at once (negative U), and there the charge 0 lies 0.35 eV higher by a hydrogen-like estimate.", "Counting from the valence-band top, the study from r²SCAN+rVV10's energies, in HSE06's gap of 1.5 eV, has (+1/−1) at 0.98 eV. That puts (+1/−1) 0.48 eV below HSE06's conduction-band bottom.", "At a charge of +1, it has 2 Ge at 2.39 to 2.86 Å and 3 Se at 2.45 to 2.50 Å. At a charge of −1, it has 1 S at 2.36 Å, 1 Ge at 2.43 Å and 2 Se at 2.44 to 2.48 Å, and one Ge atom has moved 2.0 Å away from it.", "At a charge of +3 it can rearrange, but the best such structure that was found misses being stable by 0.67 eV where it comes nearest: it has 1 S at 2.42 Å, 3 Se at 2.46 to 2.55 Å and 3 Ge at 2.71 to 2.90 Å, and 2 Ge atoms have moved 0.9 to 1.1 Å away from it.", "The defect's own relaxation in DD-RSH-CAM gained 0.09 eV at +3, 0.07 eV at +2, 0.05 eV at +1, 0.07 eV at 0 and 0.07 eV at −1.", "Where Cu has a partly filled d or f shell, its levels are less sure, since its starting structures and spins come mostly from semilocal functionals, and a hybrid too can misplace such a shell."]}, "run_times": ["HSE06 single point, with a search for lower states, in our DFT code (64 atoms): 499 s on 8 vCPUs (Intel Xeon).", "HSE06 relaxation, with a search for lower states, in our DFT code, 5 runs (64 to 65 atoms): 272 to 1,586 s each on 8 vCPUs (AMD EPYC, Intel Xeon).", "HSE06 band edges of the host in our DFT code, 2 runs (16 atoms): 40 to 44 s each on 16 vCPUs (Intel Xeon).", "HSE06 relaxation of the host's own cell in our DFT code (16 atoms): 236 s on 8 vCPUs (Intel Xeon).", "DD-RSH-CAM single point, with a search for lower states, in our DFT code (64 atoms): 1,225 s on 8 vCPUs (Intel Xeon).", "DD-RSH-CAM relaxation, with a search for lower states, in our DFT code, 5 runs (64 to 65 atoms): 381 to 1,851 s each on 8 vCPUs (AMD EPYC, Intel Xeon).", "DD-RSH-CAM band edges of the host in our DFT code, 2 runs (16 atoms): 51 to 60 s each on 16 vCPUs (Intel Xeon).", "DD-RSH-CAM relaxation of the host's own cell in our DFT code (16 atoms): 495 s on 8 vCPUs (Intel Xeon).", "HSE06 relaxation, with a search for lower states, in our DFT code, 2 runs (65 atoms): 21 s each on one H100.", "DD-RSH-CAM relaxation, with a search for lower states, in our DFT code, 2 runs (65 atoms): 27 to 41 s each on one H100.", "HSE06 single point of a reference in our DFT code (1 atoms): 14 s on 8 vCPUs (AMD EPYC).", "r²SCAN+rVV10 single point, with a search for lower states, in our DFT code, 3 runs (64 to 65 atoms): 91 to 236 s each on 8 vCPUs (AMD EPYC 9755, Intel Xeon).", "r²SCAN+rVV10 single point of a reference in our DFT code (1 atoms): 3 s on 8 vCPUs (AMD EPYC)."]}